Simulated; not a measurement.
{"formula": "ZnSnAs2", "space_group": "I-42d", "property": "relaxed structure and ground state", "method": {"name": "rVV10", "program": "VASP 6.6.1", "in_general": "The crystal is relaxed with density functional theory in VASP, a plane-wave PAW code, using rVV10, a nonlocal van der Waals functional, with spin. DFT starts from a learned potential's guess (PET-MAD or PET-OMat) where that lies near the starting structure, and from the starting structure too where the guess goes far. A few collinear magnetic orders are tried wherever a moment survives, and the relaxation keeps the starting symmetry unless such an order lowers it. All this is at 0 K, for perfectly ordered crystals, without zero-point energy, spin–orbit coupling or a Hubbard U. VASP gives the energies, forces and stresses, and our own optimiser moves the atoms and the cell, with the stress corrected for the finite cutoff."}, "structure": {"cell": {"a": 5.969, "c": 12.006}, "sites": [["Zn", "4a", 0, 0, 0], ["Sn", "4b", 0, 0, 0.5], ["As", "8d", 0.2249, 0.25, 0.125]], "relaxed_in": "rVV10", "starting_structure": "a measured one from the Crystallography Open Database", "before_relaxation": {"space_group": "I-42d", "cell": {"a": 5.851, "c": 11.702}, "sites": [["Zn", "4a", 0, 0, 0], ["Sn", "4b", 0, 0, 0.5], ["As", "8d", 0.237, 0.25, 0.125]]}}, "values": {"volume_Å3_per_atom": 26.73, "density_g_per_cm3": 5.19, "formation_energy_eV_per_atom": -0.173, "band_gap_eV": 0.0, "magnetic_order": "none"}, "measured": ["Measured at an unlisted temperature: a = 5.851 Å and c = 11.702 Å (Pfister, Acta Crystallographica 16, 153, 1963; COD 2310651). The relaxed volume is 6.8% larger. In the measured cell, the relaxed fractional coordinates put every atom within 0.08 Å of its measured place."], "notes_on_the_results": {"notes": ["Relaxed ZnSnAs₂: space group I-42d, 8 atoms in the primitive cell, 26.73 Å³ per atom, 5.19 g/cm³", "Neighbours: Zn has 4 As at 2.51 Å [ZnAs₄ tetrahedron]. Sn has 4 As at 2.68 Å [SnAs₄ tetrahedron]. As has 2 Zn at 2.51 Å and 2 Sn at 2.68 Å.", "Formation energy: −0.173 eV per atom, from hcp Zn (space group P6_3/mmc), grey Sn (space group Fd-3m) and grey As (space group R-3m).", "Magnetism: no moments survive from a start with parallel spins.", "Band gap (rVV10): none, or under 0.05 eV, as the valence and conduction bands touch or nearly do. The density of states at the Fermi level, averaged over about 0.1 eV, is under 0.02 per eV per atom."]}, "run_times": {"this_calculation": ["VASP, rVV10 single point, 2 runs (8 atoms): 35 s (3×3×3 k-mesh, spin-polarised, light settings) and 89 s (245 k-points) on 16 vCPUs (AMD EPYC).", "The learned potential PET-OMat, finite-difference Hessian to precondition DFT's relaxation (8 atoms): 9 s on 4 vCPUs (AMD EPYC).", "VASP, rVV10 relaxation (8 atoms, 5×5×5 k-mesh, 3 steps): 2.4 min on 16 vCPUs (AMD EPYC).", "VASP, rVV10 single point with band energies (8 atoms, 200 k-points, bands at 266 k-points): 5.5 min on 16 vCPUs (AMD EPYC).", "Together these used 2.7 vCPU-hours."]}}